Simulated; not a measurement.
{"formula": "Ba2InTaO6", "space_group": "Fm-3m", "property": "point defect", "of": {"defect": "N on O's site"}, "method": {"name": "DD-RSH-CAM supercell at one k-point, with the atoms held where r²SCAN left them after a search in PBEsol, and corrected for its size", "program": "VASP 6.6.1, with our DFT code for the band gap and the permittivities, and pydefect 0.10.1 for the correction", "known_error": "Four deep acceptors' levels were 0.4 to 1.2 eV deeper than measured."}, "notes": ["The remaining notes are on the crystal's structure and ground state.", "In a wide-gap oxide of Ti, V, Nb, Ta, Mo or W, the gap in r²SCAN is typically 0 to 15% below the measured edge of absorption, by our tests."], "caution": "Some of these results are doubtful; see the notes after them.", "structure": {"cell": {"a": 8.305}, "sites": [["Ba", "8c", 0.25, 0.25, 0.25], ["In", "4a", 0, 0, 0], ["Ta", "4b", 0.5, 0.5, 0.5], ["O", "24e", 0.2604, 0, 0]], "relaxed_in": "r²SCAN", "starting_structure": "a calculated one from the Materials Project"}, "values": {"host_band_gap_eV": 7.15, "stable_charges": [3, 2, 1, 0, -1], "further_charges_may_be_stable": true, "transition_levels": [{"charges": "+3/+2", "above_valence_band_eV": 1.38, "below_conduction_band_eV": 5.78}, {"charges": "+2/+1", "above_valence_band_eV": 2.27, "below_conduction_band_eV": 4.88}, {"charges": "+1/0", "above_valence_band_eV": 2.42, "below_conduction_band_eV": 4.73}, {"charges": "0/-1", "above_valence_band_eV": 2.82, "below_conduction_band_eV": 4.33}]}, "ground_state": {"method": "r²SCAN", "program": "our DFT code", "energy_above_hull_meV_per_atom": 0, "magnetic_order": "none"}, "notes_on_the_results": {"notes": ["Charges from +3 to −1 were calculated, in a supercell of 60 atoms whose images lie 10.2 Å apart. There, at one mean-value k-point, away from Γ, VASP relaxed 22 defect structures with PBEsol, and then, with r²SCAN, the best at each charge that the defect held. A relaxation stops, often at its first step in the second functional, once it is predicted to gain under 4 meV more in the first or 8 meV in the second, and that gain is counted. One that runs out of steps may have up to 50 meV left. The size correction (after Kumagai and Oba) uses a static permittivity of 26.", "VASP then ran DD-RSH-CAM on five of the defect's structures and on the perfect cell, with the atoms held. Those are the states that were stable in r²SCAN or might become so, and the hybrid hasn't tested any other charge. The valence-band top is the perfect cell's highest level, moved by r²SCAN's step from its k-point to the true top, and the gap of 7.2 eV is DD-RSH-CAM's by our DFT code. These values leave out spin–orbit coupling, which narrows the ground state's gap by 0.05 eV. DD-RSH-CAM's share of exact exchange falls from 100% at short range to 23% at long range, which is the inverse of the crystal's electronic permittivity, and is half way between at 0.3 Å. Where a band edge is made of d levels whose shell isn't full, DD-RSH-CAM's gap can be far too wide: by 1 to 3 eV in the monoxides from MnO to NiO (Liu et al., 2020, J. Phys.: Condens. Matter 32, 015502). In our tests it is 0.7 eV too wide in TiO₂, whose shell is empty, and in LiCoO₂, whose cobalt has no moment, it is 6.5 eV where HSE06 gives 4.2.", "As the Fermi level rises through the gap, the defect's charge goes from +3 to +2, then +1, then 0, then −1. (+3/+2) lies 1.38 eV above the valence-band top and 5.78 eV below the conduction-band bottom. (+2/+1) lies 2.27 eV above the valence-band top and 4.88 eV below the conduction-band bottom. (+1/0) lies 2.42 eV above the valence-band top and 4.73 eV below the conduction-band bottom. (0/−1) lies 2.82 eV above the valence-band top and 4.33 eV below the conduction-band bottom.", "Counting from the valence-band top, the study from r²SCAN's energies, in HSE06's gap of 5.9 eV, has (+3/+2) at 0.70 eV; (+2/+1) at 1.29 eV; (+1/0) at 1.46 eV; (0/−1) at 1.95 eV. That puts (+3/+2) 5.18 eV, (+2/+1) 4.59 eV, (+1/0) 4.42 eV and (0/−1) 3.93 eV below HSE06's conduction-band bottom.", "At a charge of −1, it has 1 Ta at 1.88 Å and 1 In at 2.12 Å, where O had 1 Ta at 1.99 Å and 1 In at 2.16 Å. At a charge of 0, with one unpaired electron and 72% of the atoms' spin on one N, it has 1 Ta at 2.07 Å, 1 In at 2.15 Å and 3 Ba at 2.90 to 2.96 Å, where O had 1 Ta at 1.99 Å, 1 In at 2.16 Å and 3 Ba at 2.94 Å. At a charge of +1, with two unpaired electrons and 75% of the atoms' spin on one N, it has 1 Ta at 2.17 Å, 1 In at 2.22 Å and 4 Ba at 3.02 Å, where O had 1 Ta at 1.99 Å, 1 In at 2.16 Å and 4 Ba at 2.94 Å. At a charge of +2, with one unpaired electron and 64% of the atoms' spin on one N, it has 1 O at 1.38 Å, 1 Ta at 2.16 Å and 1 In at 2.24 Å, where O had 1 Ta at 1.99 Å and 1 In at 2.16 Å, and one O atom has moved 1.5 Å towards the defect's site. At a charge of +3, with two unpaired electrons and 83% of the atoms' spin on one N and one O, it has 1 O at 1.29 Å and 1 In at 2.28 Å, where O had 1 Ta at 1.99 Å and 1 In at 2.16 Å (of which 1 Ta is now 2.28 Å away), and one O atom has moved 1.6 Å towards the defect's site.", "At a charge of +3, DD-RSH-CAM leaves a force of 2.6 eV/Å, net of any in the perfect cell, on an atom, so that state might gain up to some tenths of an eV by relaxing.", "No charge more positive than +3 was calculated, though it may reach one, so a level may be missing. Each charge's spin was chosen at a k-point that splits degenerate levels, and in PBEsol unless another came close there, so a higher one may be the true one. Only the nearest neighbours are listed, so longer bonds may be left out.", "The charge +1 is stable by only 0.07 eV, which is within this method's error, so it may not be stable at all."]}, "run_times": {"this_property": ["Our DFT code, r²SCAN DFPT permittivity and Born charges with their ground state (10 atoms, 4×4×4 k-mesh, further k-points of its own for the field's response): 34 s on 4 vCPUs (AMD EPYC).", "Our DFT code, RPA@r²SCAN dielectric matrix at one q-point with its ground state (10 atoms, 4 k-points, 1,285 empty bands, 150 eV screening cutoff): 20 s on 16 vCPUs (Intel Xeon).", "Our DFT code, DD-RSH-CAM single point (10 atoms, 4×4×4 k-mesh): 20 s on 16 vCPUs (Intel Xeon).", "Our DFT code, DD-RSH-CAM's screened stand-in single point with band energies (10 atoms, 4×4×4 k-mesh, bands at 1 k-point): 26 s on 16 vCPUs (Intel Xeon).", "Our DFT code, HSE06 single point with band energies (10 atoms, 4×4×4 k-mesh, bands at 1 k-point): 33 s on 16 vCPUs (Intel Xeon).", "Our DFT code, r²SCAN single point with band energies (10 atoms, 5×5×5 k-mesh, bands at 4 k-points): 6 s on 4 vCPUs (Intel Xeon).", "Our DFT code, r²SCAN DFPT Γ-point phonons, permittivity and Born charges with their ground state (10 atoms, 4×4×4 k-mesh, further k-points of its own for the field's response): 30 s on 4 vCPUs (AMD EPYC).", "pydefect, finite-size charge corrections, 28 runs: 2 to 4 s each on 4 vCPUs, summing to 66 s.", "Its runs, timed or not, include those on the perfect crystal, and the semilocal search for the defect's structures."]}}